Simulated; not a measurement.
{"formula": "Hf3ZrN2", "space_group": "P-3m1", "property": "Bader charges", "method": {"name": "r²SCAN, with Bader's analysis of the density", "program": "our DFT code", "known_error": "In our tests on over 100 crystals, our DFT code's and VASP's mean charges of an element differed by 0.01 e in the median, and by about 0.3 e at most, in perchlorates, where our DFT code's match a calculation with all the electrons."}, "notes": ["A Bader charge is not an oxidation state: in a salt it's usually smaller, and in an alloy it also counts how the atoms share the space.", "Our own script averages the atoms' charges, and gives any maximum of the density on a bond between two like atoms of a non-metal or metalloid to those atoms.", "Electrons between the atoms, as in an electride, count as an atom's unless the density has a maximum there.", "The values leave out spin–orbit coupling."], "structure": {"cell": {"a": 6.478, "c": 5.189}, "sites": [["Hf", "6i", 0.1675, 0.8325, 0.2419], ["Zr", "2d", "1/3", "2/3", 0.7422], ["N", "1a", 0, 0, 0], ["N", "3e", 0.5, 0, 0]], "relaxed_in": "r²SCAN", "starting_structure": "a calculated one from the Alexandria database"}, "values": {"mean_charges_e": {"Hf": 1.02, "Zr": 1.26, "N": -1.96}, "mean_basin_volumes_Å3": {"Hf": 17.4, "Zr": 15.7, "N": 12.1}, "electrons_outside_the_atoms_per_formula_unit": 0.4}, "ground_state": {"method": "r²SCAN", "program": "our DFT code", "energy_above_hull_meV_per_atom": 8, "magnetic_order": "none"}, "notes_on_the_results": {"notes": ["The density has maxima away from the nuclei, whose 0.40 electrons per formula unit belong to no atom.", "The basins leave out 2% of the cell, where the density is under 0.001 electrons per bohr³ or belongs to no atom."]}, "run_times": {"this_property": ["Our DFT code, r²SCAN single point with Bader charges (12 atoms, 576 k-points): 69 s on 4 vCPUs (AMD EPYC)."]}}